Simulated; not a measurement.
{"formula": "Hg2SeS", "space_group": "I-42d", "property": "relaxed structure and formation energy", "method": {"name": "r²SCAN+rVV10", "program": "our DFT code", "known_error": "On compounds with a large volume per atom in our tests, it missed measured formation enthalpies by 0.06 eV per atom and volumes by 1.7% on average. Its competing phases and elements may have used any of our builds. Put on one zero, their energies agreed within 0.13 meV per atom in nine of ten, but about one magnetic run in fifty ended in another state."}, "notes": ["A learned potential took the relaxation's first steps, and DFT finished it. No distortion of lower symmetry was looked for, except any that an order of spins or orbitals brings, so the crystal may be unstable against one.", "The values with spin–orbit coupling rest on a further run, with no atom moved. All the others leave it out. In our tests on six compounds, our DFT code and VASP differed by 0.01 eV per atom on average in the coupling's effect on the formation energy.", "The hull is built from a list of measured and predicted phases of these elements, in the same method. Most of those were relaxed by a learned potential and then loosely by DFT, which in a few left the potential's cell as it was.", "The formation energy is relative to solid Hg, trigonal Se and orthorhombic S₈."], "caution": "Some of these results are doubtful; see the notes after them.", "structure": {"cell": {"a": 6.021, "c": 12.019}, "sites": [["Hg", "8d", 0.2647, 0.25, 0.125], ["Se", "4a", 0, 0, 0], ["S", "4b", 0, 0, 0.5]], "relaxed_in": "r²SCAN+rVV10", "before_relaxation": {"source": "a calculated one from the Alexandria database", "space_group": "I-42d", "cell": {"a": 6.133, "c": 12.242}, "sites": [["Hg", "8d", 0.2643, 0.25, 0.125], ["Se", "4a", 0, 0, 0], ["S", "4b", 0, 0, 0.5]]}}, "values": {"formation_energy_eV_per_atom": -0.212, "energy_above_hull_meV_per_atom": 35, "cohesive_energy_eV_per_atom": 2.03, "band_gap_eV": 0.0, "states_at_fermi_level_per_eV_per_atom": 0.005, "unenhanced_sommerfeld_coefficient_mJ_per_K2_per_mol_of_atoms": 0.013, "density_g_per_cm3": 7.81, "volume_Å3_per_atom": 27.23, "magnetic_order": "none", "formation_energy_with_spin_orbit_eV_per_atom": -0.225, "band_gap_with_spin_orbit_eV": 0.0, "states_at_fermi_level_with_spin_orbit_per_eV_per_atom": 0.003, "dimensions_of_bonding": 3, "is_polar": false, "nearest_neighbours_Å": {"Hg–S": 2.56, "Hg–Se": 2.66}, "neighbours": {"Hg": "2 S at 2.56 Å and 2 Se at 2.66 Å [HgS₂Se₂ tetrahedron, angles 106 to 113°]", "Se": "4 Hg at 2.66 Å", "S": "4 Hg at 2.56 Å"}, "lowest_mixture_of_other_formulas": [{"formula": "HgS", "space_group": "P3_221", "share_of_atoms": 0.5, "formation_energy_eV_per_atom": -0.242, "structure_is_from": "the Materials Project"}, {"formula": "HgSe", "space_group": "P3_221", "share_of_atoms": 0.5, "formation_energy_eV_per_atom": -0.254, "structure_is_from": "the Materials Project"}], "energy_above_that_mixture_meV_per_atom": 35}, "notes_on_the_results": {"notes": ["The states at the Fermi level are averaged over about 0.1 eV. The mesh of k-points doesn't resolve so few, so they and the Sommerfeld coefficient are only rough.", "Through its 2 Se and 2 S, Hg shares corners with 12 Hg (Hg–S/Se–Hg 108 to 111°).", "The HgSe in the mixture lies 24 meV per atom below its usual form, which is in space group F-43m (COD 9000047).", "Another structure of this formula, one from the Materials Project in space group P-4m2, lies 3 meV per atom above the crystal, which counts as a tie, and has nearly the same volume.", "No lower state came from starting with parallel spins.", "Any gap is under 0.05 eV, as the valence and conduction bands touch or nearly do. They are at most 0.01 eV apart.", "With spin–orbit coupling any gap is at most 0.01 eV.", "Its bands, in r²SCAN+rVV10, touch or overlap only slightly, and that functional can close a real gap."]}, "run_times": {"relaxation_and_ground_state": ["The learned potential PET-MAD, first guess at the structure, which DFT may not use (8 atoms): 10 s on 4 vCPUs (AMD EPYC).", "Our DFT code, r²SCAN+rVV10 single point, 5 runs (8 atoms): from 10 s (147 k-points, light settings) to 15 s (392 k-points) on 4 vCPUs (AMD EPYC), summing to 61 s.", "Our DFT code, r²SCAN+rVV10 relaxation (8 atoms, 200 k-points, 4 steps): 10 s on 16 vCPUs (AMD EPYC).", "Our DFT code, r²SCAN+rVV10 single point with band energies, 2 runs (8 atoms, 200 k-points): 13 s (bands at 112 k-points) and 22 s (bands at 301 k-points) on 16 vCPUs (AMD EPYC).", "Our DFT code, r²SCAN+rVV10 single point with band energies, 2 runs (8 atoms, 200 k-points): 11 s (bands at 3 k-points) and 13 s (bands at 15 k-points) on 4 vCPUs (AMD EPYC).", "Our DFT code, r²SCAN+rVV10 single point with density of states (8 atoms, 5×5×5 k-mesh, 10×10×10 k-mesh for the density of states): 13 s on 16 vCPUs (AMD EPYC).", "Our DFT code, r²SCAN+rVV10+SOC single point with density of states (8 atoms, 5×5×5 k-mesh, 10×10×10 k-mesh for the density of states): 62 s on 16 vCPUs (AMD EPYC).", "Our DFT code, r²SCAN+rVV10+SOC single point with band energies (8 atoms, 5×5×5 k-mesh, bands at 9 k-points): 13 s on 16 vCPUs (AMD EPYC).", "Together these used 42 vCPU-minutes."]}}